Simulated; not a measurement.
{"formula": "Hf2Ta2Ru", "space_group": "I4/mmm", "property": "relaxed structure and formation energy", "method": {"name": "r²SCAN", "program": "dft", "known_error": "On alloys and other crystals with few anions or none in our tests, it missed measured formation enthalpies by 0.05 eV per atom and volumes by 1.5% on average. Its competing phases and elements may have used any of our builds. Put on one zero, their energies agreed within 0.13 meV per atom in nine of ten, but about one magnetic run in fifty ended in another state."}, "notes": ["A learned potential took the relaxation's first steps, and DFT finished it. No distortion of lower symmetry was looked for, except any that an order of spins or orbitals brings, so the crystal may be unstable against one.", "The values with spin–orbit coupling rest on a further run, with no atom moved. All the others leave it out.", "The hull is built from a list of measured and predicted phases of these elements, in the same method. Most of those were relaxed by a learned potential and then loosely by DFT, which in a few left the potential's cell as it was.", "In our tests the cohesive energies of 22 transition metals missed by 0.4 eV per atom on average, and a compound carries its elements' errors in proportion.", "The states at the Fermi level are averaged over about 0.1 eV.", "The formation energy is relative to hcp Hf, bcc Ta and hcp Ru.", "Our list of phases has no other structure of this formula, so none was compared."], "structure": {"cell": {"a": 3.295, "c": 16.828}, "sites": [["Hf", "4e", 0, 0, 0.4054], ["Ta", "4e", 0, 0, 0.2054], ["Ru", "2a", 0, 0, 0]], "relaxed_in": "r²SCAN", "before_relaxation": {"source": "a calculated one from the Alexandria database", "space_group": "I4/mmm", "cell": {"a": 3.307, "c": 16.846}, "sites": [["Hf", "4e", 0, 0, 0.4051], ["Ta", "4e", 0, 0, 0.2049], ["Ru", "2a", 0, 0, 0]]}}, "values": {"formation_energy_eV_per_atom": -0.278, "energy_above_hull_meV_per_atom": 71, "cohesive_energy_eV_per_atom": 7.27, "band_gap_eV": 0.0, "states_at_fermi_level_per_eV_per_atom": 1.05, "unenhanced_sommerfeld_coefficient_mJ_per_K2_per_mol_of_atoms": 2.46, "density_g_per_cm3": 14.9, "volume_Å3_per_atom": 18.28, "magnetic_order": "none", "formation_energy_with_spin_orbit_eV_per_atom": -0.283, "band_gap_with_spin_orbit_eV": 0.0, "states_at_fermi_level_with_spin_orbit_per_eV_per_atom": 1.07, "dimensions_of_bonding": 3, "is_polar": false, "nearest_neighbours_Å": {"Ta–Ta": 2.77, "Hf–Ru": 2.82}, "neighbours": {"Hf": "4 Ru at 2.82 Å, 5 Ta (4 at 2.98 and 1 at 3.37 Å) and 5 Hf (1 at 3.18 and 4 at 3.30 Å)", "Ta": "8 Ta (4 at 2.77 and 4 at 3.30 Å), 5 Hf (4 at 2.98 and 1 at 3.37 Å) and 1 Ru at 3.46 Å", "Ru": "8 Hf at 2.82 Å, 4 Ru at 3.30 Å and 2 Ta at 3.46 Å"}, "lowest_mixture_of_other_formulas": [{"formula": "HfRu", "space_group": "Pm-3m", "share_of_atoms": 0.4, "formation_energy_eV_per_atom": -0.864, "structure_is_from": "the Materials Project"}, {"formula": "Ta", "space_group": "P-42_1m", "share_of_atoms": 0.4, "formation_energy_eV_per_atom": -0.01, "lies_below_the_elements_reference": true, "structure_is_from": "the Materials Project"}, {"formula": "Hf", "share_of_atoms": 0.2}], "energy_above_that_mixture_meV_per_atom": 71}, "notes_on_the_results": {"notes": ["No lower state came from starting with parallel or opposed spins."]}, "run_times": {"relaxation_and_ground_state": ["The learned potential PET-MAD, first guess at the structure, which DFT may not use (5 atoms): 9 s on 4 vCPUs (AMD EPYC).", "r²SCAN single point, 16 runs: from 7 s (5 atoms, 512 k-points, light settings) to 33 s (10 atoms, 256 k-points, spin-polarised, light settings) on 4 vCPUs (AMD EPYC), summing to 4.0 min.", "r²SCAN single point (10 atoms, 288 k-points, spin-polarised, light settings): 17 s on 16 vCPUs (AMD EPYC).", "r²SCAN relaxation (5 atoms, 512 k-points, 6 steps): 16 s on 4 vCPUs (AMD EPYC).", "r²SCAN relaxation (5 atoms, 1,125 k-points, 3 steps): 9 s on 16 vCPUs (AMD EPYC).", "r²SCAN single point with band energies (5 atoms, 576 k-points, bands at 218 k-points): 17 s on 4 vCPUs (AMD EPYC).", "r²SCAN single point with density of states (5 atoms, 243 k-points, 1,944-point k-mesh for the density of states): 14 s on 4 vCPUs (AMD EPYC).", "r²SCAN+SOC single point with density of states (5 atoms, 243 k-points, 1,944-point k-mesh for the density of states): 17 s on 16 vCPUs (AMD EPYC).", "Together these used 31 vCPU-minutes."]}}